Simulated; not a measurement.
{"series": "A molecule breaks one of a surface atom's bonds (the etchant: HF; the proton's relay: HF; the surface: amorphous Si₂N₂O with 1.7 NH₂, 3.4 OH and 3.4 NH per nm²; the site: 2; the atom's end groups: F; the atom's bonds to the solid: 3; the kind of bond: one to the solid)", "what_changes": "the bond", "about": "These values are gathered from the members' own records, and the series may have further members that aren't given here. A pair of members is compared in the methods that have both. The methods disagree on it if two put it in opposite orders, each by more than any stated margin, and it's otherwise too close to tell if one is within that margin. Signs are counted likewise. A percentage is null where the mean size is within the margin. Agreement between methods doesn't show that they're right.", "quantities": [{"quantity": "the adsorption energy, in eV", "methods_and_checks": ["Plane-wave PAW DFT on slabs in VASP 6.6.1, with no zero-point terms. A learned potential proposed the structures, r²SCAN+rVV10 converged them, and any other method is a single point on those. Where 17 saddles from the same search were set against experiments, mostly for small molecules on silicon and metals, r²SCAN+rVV10's energy from the gas was off by 0.38 eV on average (70% of their mean size), and too low in 16. Against seven measured activation energies of eliminations from silanes, halodisilanes and germanes in the gas, r²SCAN+rVV10 with zero-point terms was off by 0.18 eV on average (8%), and missed our mark on the changes between like reactions (0.28 eV off, or about 100% of their mean size). On those molecules ωB97M-V (7%) and CCSD(T) (5%) met our marks. The highest step of one atom's removal didn't predict the measured activation energies of eight whole etches of Si and SiO₂, and missed our mark. Three of those, all by halogens or their atoms, had a stage for which no path to a stable product was found, and the other five were off by 0.8 eV on average (about 80%). These checks, and any counts of repeated searches, are from calculations in our DFT code, another code. The quickest 26 of 28 steps that were searched afresh in both codes had the same sort of outcome, though in one a search found only a part of the path. Their r²SCAN+rVV10 barriers and other energies differed by a mean 0.018 eV (under 2%), and by at most 0.05 eV but for two reaction energies (0.13 and 0.28 eV), whose searches probably found different products. The other 2 weren't compared. RPBE has no dispersion term, so can put a state that dispersion binds, as it does a large adsorbed molecule, far too high. The methods' agreement is therefore also counted without it."], "members": [{"member": "to *N (a back bond)", "note": "Its own record lists a doubt.", "r²SCAN+rVV10": -1.54, "HSE06-D3(BJ)": -1.41, "rev-vdW-DF2": -1.47, "RPBE": -0.85}, {"member": "to *O (a back bond)", "note": "Its own record lists a doubt.", "r²SCAN+rVV10": -1.54, "HSE06-D3(BJ)": -1.41, "rev-vdW-DF2": -1.47, "RPBE": -0.85}], "agreement": {"margin": 0.03, "all methods but RPBE": {"on_each_member's_sign": {"agree": 2, "disagree": 0}, "on_each_pair's_order": {"agree": 0, "disagree": 0, "too_close_to_tell": 1}}, "all methods": {"on_each_member's_sign": {"agree": 2, "disagree": 0}, "on_each_pair's_order": {"agree": 0, "disagree": 0, "too_close_to_tell": 1}}, "HSE06-D3(BJ) against r²SCAN+rVV10": {"on_each_member's_sign": {"agree": 2, "disagree": 0}, "on_each_pair's_order": {"agree": 0, "disagree": 0, "too_close_to_tell": 1}, "mean_difference": 0.13, "mean_absolute_difference_as_percent_of_the_mean_size": 8.4, "mean_absolute_difference_in_changes_between_members_as_percent_of_their_mean_size": null}, "rev-vdW-DF2 against r²SCAN+rVV10": {"on_each_member's_sign": {"agree": 2, "disagree": 0}, "on_each_pair's_order": {"agree": 0, "disagree": 0, "too_close_to_tell": 1}, "mean_difference": 0.07, "mean_absolute_difference_as_percent_of_the_mean_size": 4.5, "mean_absolute_difference_in_changes_between_members_as_percent_of_their_mean_size": null}, "RPBE against r²SCAN+rVV10": {"on_each_member's_sign": {"agree": 2, "disagree": 0}, "on_each_pair's_order": {"agree": 0, "disagree": 0, "too_close_to_tell": 1}, "mean_difference": 0.69, "mean_absolute_difference_as_percent_of_the_mean_size": 44.8, "mean_absolute_difference_in_changes_between_members_as_percent_of_their_mean_size": null}}}]}